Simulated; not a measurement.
{"formula": "Fe5Ga2B2", "space_group": "Cmce", "property": "Bader charges", "method": {"name": "r²SCAN, with Bader's analysis of the density", "program": "our DFT code", "known_error": "In our tests on over 100 crystals, our DFT code's and VASP's mean charges of an element differed by 0.01 e in the median, and by about 0.3 e at most, in perchlorates, where our DFT code's match a calculation with all the electrons."}, "notes": ["Sites are numbered by element in the order of the structure's list, and are given only where an element's atoms differ by 0.05 e or more.", "A Bader charge is not an oxidation state: in a salt it's usually smaller, and in an alloy it also counts how the atoms share the space.", "Our own script averages the atoms' charges, and gives any maximum of the density on a bond between two like atoms of a non-metal or metalloid to those atoms.", "Electrons between the atoms, as in an electride, count as an atom's unless the density has a maximum there.", "The remaining notes are on the crystal's structure and ground state.", "r²SCAN puts the magnetic metals Cr, Fe and Co too low in energy beside many of their compounds, so one that has been made can seem unstable, most of all where that element is among its competing phases.", "r²SCAN can give a metal moments that are too large, or that the real one lacks, and can choose the wrong order."], "structure": {"cell": {"a": 12.871, "b": 5.538, "c": 5.473}, "sites": [["Fe", "4a", 0, 0, 0], ["Fe", "16g", 0.1067, 0.173, 0.3228], ["Ga", "8d", 0.2272, 0, 0], ["B", "8f", 0, 0.1168, 0.6145]], "relaxed_in": "r²SCAN", "starting_structure": "a calculated one from the Alexandria database"}, "values": {"mean_charges_e": {"Fe": 0.3, "Ga": -0.07, "B": -0.68}, "charges_of_unlike_sites_e": {"Fe1": 0.38, "Fe2": 0.28}, "mean_basin_volumes_Å3": {"Fe": 10.5, "Ga": 14.7, "B": 7.9}}, "ground_state": {"method": "r²SCAN", "program": "our DFT code", "energy_above_hull_meV_per_atom": 74, "magnetic_order": "antiferromagnetic"}, "run_times": {"this_property": ["Our DFT code, r²SCAN single point with Bader charges (36 atoms, 252 k-points, spin-polarised): 4.7 min on 16 vCPUs (AMD EPYC)."]}}